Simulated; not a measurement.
{"formula": "NaYTe2", "space_group": "R-3m", "property": "Bader charges", "method": {"name": "r²SCAN+rVV10, with Bader's analysis of the density", "program": "our DFT code", "known_error": "In our tests on over 100 crystals, our DFT code's and VASP's mean charges of an element differed by 0.01 e in the median, and by about 0.3 e at most, in perchlorates, where our DFT code's match a calculation with all the electrons."}, "notes": ["A Bader charge is not an oxidation state: in a salt it's usually smaller, and in an alloy it also counts how the atoms share the space.", "Our own script averages the atoms' charges, and gives any maximum of the density on a bond between two like atoms of a non-metal or metalloid to those atoms.", "The values leave out spin–orbit coupling.", "The remaining notes are on the crystal's structure and ground state.", "The gap in r²SCAN+rVV10 is typically 20 to 30% too narrow, by our tests.", "With spin–orbit coupling a gap in r²SCAN+rVV10 is usually too narrow, so it needn't be nearer the real one than the gap without."], "values": {"mean_charges_e": {"Na": 0.86, "Y": 1.88, "Te": -1.37}, "mean_basin_volumes_Å3": {"Na": 10.1, "Y": 16.4, "Te": 49.0}}, "structure": {"cell": {"a": 4.402, "c": 22.268}, "sites": [["Na", "3a", 0, 0, 0], ["Y", "3b", 0, 0, 0.5], ["Te", "6c", 0, 0, 0.2452]], "relaxed_in": "r²SCAN+rVV10", "starting_structure": "a calculated one, made by putting other elements into a structure from the Materials Project or the Crystallography Open Database and relaxing it with the learned potential PET-OMat"}, "ground_state": {"method": "r²SCAN+rVV10", "program": "our DFT code", "energy_above_hull_meV_per_atom": 0, "magnetic_order": "none"}, "run_times": {"this_property": ["Our DFT code, r²SCAN+rVV10 single point with Bader charges (4 atoms, 338 k-points): 12 s on 4 vCPUs (Intel Xeon)."]}}